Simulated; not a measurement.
{"formula": "La2Y2Ag", "space_group": "I4/mmm", "property": "electric field gradients and quadrupole couplings", "method": {"name": "r²SCAN", "program": "dft", "known_error": "In our tests on 74 crystals, none a known magnet or with a U, 83 quadrupole couplings lay typically 10% from the measured ones, but small ones can be far off, and in four salts with nearly degenerate d orbitals Fe's Mössbauer splittings were mostly 1.6 to 3 times too large."}, "notes": ["The gradients are for atoms at rest. Vzz is the tensor's principal value of largest size. A coupling is the size of eQVzz/h, for the isotope's tabulated quadrupole moment Q (Stone, IAEA, INDC(NDS)-0833, 2021).", "The gradients are those of the magnetic state, whose order, uneven filling of the orbitals or slight distortion can give a site a gradient or an asymmetry that the structure's symmetry forbids. Where it makes a site's atoms differ, the largest is given. An NQR line leaves out the hyperfine field of that order, which would split it.", "The remaining notes are on the crystal's structure and ground state.", "r²SCAN can give a metal moments that are too large, or that the real one lacks, and can choose the wrong order."], "caution": "Some of these results are doubtful; see the notes after them.", "structure": {"cell": {"a": 3.692, "c": 22.902}, "sites": [["La", "4e", 0, 0, 0.1918], ["Y", "4e", 0, 0, 0.4227], ["Ag", "2a", 0, 0, 0]], "relaxed_in": "r²SCAN", "starting_structure": "a calculated one from the Alexandria database"}, "values": {"sites": {"La": {"Vzz_1e21_V_per_m2": -0.94, "asymmetry": 0.0, "Vzz_axis": "along c", "isotope": "139La", "quadrupole_coupling_size_MHz": 4.67, "highest_NQR_line_MHz": 1.0}, "Y": {"Vzz_1e21_V_per_m2": 2.78, "asymmetry": 0.0}, "Ag": {"Vzz_1e21_V_per_m2": -2.95, "asymmetry": 0.0}}}, "ground_state": {"method": "r²SCAN", "program": "dft", "energy_above_hull_meV_per_atom": 11, "magnetic_order": "ferromagnetic"}, "notes_on_the_results": {"notes": ["At Y and Ag, a coarser mesh of k-points may change the gradient by up to a quarter, or by 0.04 × 10²¹ V/m² where it is small."]}, "run_times": {"this_property": ["r²SCAN single point with electric field gradients (5 atoms, 2,592 k-points, spin-polarised): 53 s on 16 vCPUs (AMD EPYC).", "r²SCAN single point with electric field gradients (5 atoms, 1,152 k-points, spin-polarised): 54 s on 4 vCPUs (AMD EPYC).", "Together these used 18 vCPU-minutes."]}}